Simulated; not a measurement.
{"material": "amorphous SiO₂/largely crystalline HfO₂ with an oxide layer of 75% Mo and 25% Te", "family": "dipole layers between amorphous silica and largely crystalline hafnia", "design": {"dopant": "Te", "codopant": "Mo", "share": 75}, "added_cations_1e14_per_cm2": {"Mo": 5.44, "Te": 1.81}, "method": "Learned potentials made this structure. NEP89 quenched the two films, and PET-MAD relaxed them, and then, with every mass set to 25 u, melted the middle of the stack at 5000 K, held it at 3200 K for 4.5 ps, cooled it to 1400 K in 9 ps and then to 100 K, and relaxed it. r²SCAN at 500 eV (PAW, Γ point, dipole correction) then relaxed it for up to 12 steps, towards 0.12 eV/Å. Atoms tagged 0 stayed where the potentials put them, and those tagged 2 moved as one body. The undoped stacks' and crystalline oxides' values were calculated beforehand in the DFT code, with the same PAW files. A threshold shift is the vacuum step of a blank, which is the same stack with a layer of HfO₂, less this stack's.", "check_against_measurements": "This method missed its check: for six elements, differences between mean shifts were 0.32 V off, where 0.25 was allowed and predicting no change gives 0.44. That supports a large change's direction, and not its size. The other quantities are unchecked. No measured shift was compared for Mo. No measured shift was compared for Te.", "limits": "There is no silicon channel, gate metal or fixed charge, and the layer was put at the interface by hand. The potentials have no explicit long-range electrostatics. PET-MAD's energies favour large dipoles more than r²SCAN's do, so it probably exaggerates differences between layers. The slab's free faces can set its gap. The melt's height is fixed by an assumed volume for each oxide, which the added thickness mostly repeats.", "note": "This is one small glass. Its step scatters from glass to glass by 0.6 to 1.2 V, depending on the layer, so only the mean of many is a prediction. A state's shares are as the DFT code divides it among the atoms, and another division would give other shares.", "zero_of_the_shifts": "The blank only adds HfO₂ to HfO₂, which should shift nothing, yet its vacuum step lies 0.26 ± 0.05 V from that of the stack with no layer, for an unknown cause. So the zero of these shifts is unsure by about that much, and those from the blank were mostly more negative than the measured ones.", "threshold_shift_of_all_cells_V": {"mean": -0.479, "standard_error": 0.072, "cells": 123, "mean_from_the_stack_with_no_layer": -0.195}, "r2SCAN": {"vacuum_step_hafnia_less_silica_eV": -0.982, "slab_gap_eV": 2.316, "highest_filled_state_shares": {"O": 0.79, "Si": 0.02, "Hf": 0.02, "Te": 0.17, "Mo": 0.0}, "lowest_empty_state_shares": {"O": 0.37, "Si": 0.01, "Hf": 0.0, "Te": 0.02, "Mo": 0.6}, "threshold_shift_V": 0.016, "largest_force_left_eV_per_angstrom": 0.206, "dopants": {"Mo": {"effective_coordination_number": 3.75, "oxygen_bond_angstrom": 1.789, "share_of_its_oxygens_on_Si": 0.14, "share_of_its_oxygens_on_Hf": 0.32}, "Te": {"effective_coordination_number": 3.44, "oxygen_bond_angstrom": 1.929, "share_of_its_oxygens_on_Si": 0.33, "share_of_its_oxygens_on_Hf": 0.17}}, "Si_O_Si_bridges": 44, "oxygens_on_one_Si": 8, "O_O_bonds": 0}, "HSE06_on_that_structure": {"vacuum_step_hafnia_less_silica_eV": -1.062, "slab_gap_eV": 3.231}, "structure_from_the_learned_potentials": {"cell_angstrom": [10.5, 10.5, 31.0], "elements": "O Si Si Si O O O Si O O O O O O O Si O O Si Si O O Si O O Si O O Si O Si O Si O Si O O O Si O O O O O Si Si O O O Si O O O O Si O O Si O O O O O Si O Si O Si Si Si O O O O Hf O O O Hf Hf O Hf O Hf Hf O O Hf O O O O Hf O O O O Hf Hf O O O Hf O O Hf O O O O Hf O Hf Hf O O Hf Hf Hf O O O O O O O O O Hf O O Hf Hf Hf Hf O O O O Hf O O O O O O Te O O O Mo Mo O O O O O Mo O Mo Mo O O O O O O O O O Te Mo O O", "tags": "000101011001010100111011011100010111100000010000100101010111101011000101121212111112222212121112122222221121222112121211212212111121221211222111111111111111111111111111111111", "positions_angstrom": [[7.743, 0.365, 5.799], [9.655, 6.299, 8.418], [7.18, 1.645, 6.674], [10.009, 7.623, 11.16], [1.966, 5.513, 6.001], [2.501, 4.192, 9.746], [10.245, 7.582, 7.633], [2.193, 9.108, 10.538], [1.59, 10.455, 11.171], [6.762, 8.245, 5.605], [7.498, 1.3, 8.252], [9.904, 1.331, 10.827], [8.402, 5.485, 7.767], [4.204, 9.094, 13.88], [0.429, 5.288, 8.339], [8.786, 1.717, 11.89], [3.124, 0.401, 7.026], [3.268, 7.054, 7.763], [9.672, 5.276, 18.53], [2.153, 3.98, 11.307], [4.696, 6.203, 9.996], [9.973, 4.476, 6.048], [4.744, 5.57, 11.521], [8.967, 8.814, 11.569], [5.882, 6.712, 7.592], [10.256, 5.344, 13.051], [7.688, 0.525, 12.249], [7.036, 9.797, 10.237], [1.796, 0.036, 7.895], [5.55, 1.588, 6.475], [4.544, 6.226, 8.35], [1.037, 7.993, 10.753], [3.195, 3.532, 8.442], [9.348, 6.752, 9.946], [7.398, 4.009, 12.416], [6.456, 5.997, 16.904], [8.724, 4.808, 12.845], [1.057, 1.199, 8.79], [6.973, 10.341, 8.801], [4.412, 6.795, 5.465], [4.245, 4.676, 7.968], [9.366, 8.758, 5.613], [4.045, 2.17, 8.551], [3.569, 4.508, 11.947], [7.913, 9.271, 6.194], [8.308, 4.665, 6.37], [7.144, 5.593, 5.566], [2.264, 9.379, 8.941], [2.638, 0.58, 14.654], [2.872, 6.86, 6.186], [5.365, 10.351, 8.443], [4.57, 6.802, 12.56], [7.734, 9.245, 7.842], [3.639, 8.832, 11.254], [6.051, 6.814, 5.98], [1.786, 2.403, 11.282], [7.751, 3.126, 6.344], [7.522, 9.5, 11.708], [9.168, 1.979, 13.46], [3.472, 2.187, 19.85], [0.148, 5.371, 14.593], [1.903, 3.441, 7.43], [10.138, 6.872, 12.557], [0.908, 4.65, 6.907], [0.872, 4.664, 12.037], [4.654, 8.407, 12.479], [0.64, 10.018, 6.924], [0.274, 8.526, 6.433], [4.538, 0.976, 7.593], [0.987, 1.266, 10.462], [1.712, 7.989, 5.795], [7.91, 2.939, 11.29], [10.28, 2.06, 16.579], [2.251, 5.74, 23.713], [10.022, 2.257, 21.425], [10.224, 2.245, 23.507], [1.187, 9.116, 20.054], [2.252, 9.24, 23.716], [4.808, 2.262, 21.392], [4.696, 5.789, 21.375], [4.22, 1.945, 16.195], [10.106, 5.774, 21.413], [0.936, 2.246, 20.026], [3.718, 9.239, 25.114], [6.382, 0.496, 24.012], [7.497, 2.247, 23.714], [4.969, 5.745, 23.53], [6.382, 7.494, 24.012], [0.902, 4.087, 21.846], [5.012, 0.493, 25.486], [0.512, 5.091, 19.484], [7.828, 3.996, 25.53], [10.179, 9.127, 21.406], [6.102, 4.101, 21.783], [8.918, 6.26, 19.625], [7.494, 9.246, 23.717], [6.157, 9.181, 20.08], [3.717, 2.239, 25.114], [8.974, 2.244, 25.094], [10.267, 7.495, 25.461], [7.826, 0.497, 25.529], [10.223, 5.744, 23.507], [3.716, 5.739, 25.112], [4.969, 9.245, 23.531], [0.842, 7.334, 21.821], [2.185, 0.514, 20.186], [2.569, 7.489, 25.53], [9.049, 1.402, 19.124], [2.57, 3.989, 25.53], [5.013, 7.491, 25.487], [1.138, 0.49, 23.995], [6.096, 7.444, 21.916], [2.681, 7.796, 19.358], [1.138, 3.989, 23.992], [3.384, 5.677, 19.533], [2.569, 0.489, 25.535], [7.22, 4.036, 19.899], [8.974, 5.743, 25.094], [2.228, 3.873, 20.023], [3.602, 4.04, 21.556], [10.268, 3.991, 25.463], [8.838, 7.429, 21.812], [10.265, 0.494, 25.462], [5.013, 3.993, 25.488], [3.608, 7.556, 21.281], [4.97, 2.246, 23.531], [8.827, 0.665, 21.622], [7.274, 8.046, 18.144], [4.684, 9.302, 21.446], [6.111, 0.478, 21.864], [2.252, 2.238, 23.716], [7.482, 7.599, 20.336], [1.137, 7.49, 23.992], [8.973, 9.244, 25.094], [7.42, 0.374, 20.196], [7.496, 5.745, 23.715], [8.834, 3.92, 21.188], [8.597, 4.093, 18.411], [7.828, 7.494, 25.529], [6.382, 3.995, 24.013], [10.223, 9.244, 23.507], [6.35, 9.07, 16.006], [0.87, 0.446, 21.846], [5.494, 4.032, 18.479], [1.616, 7.451, 17.725], [3.955, 5.097, 16.481], [0.995, 6.572, 16.063], [9.979, 5.942, 17.078], [6.174, 5.933, 19.822], [5.823, 0.748, 14.379], [10.127, 0.874, 17.751], [5.115, 5.646, 17.849], [8.725, 9.227, 19.996], [2.145, 3.426, 15.056], [6.853, 3.1, 13.688], [2.201, 3.488, 17.868], [0.084, 8.148, 15.394], [5.898, 9.072, 17.706], [6.263, 8.75, 12.371], [7.526, 1.464, 14.411], [3.164, 3.37, 16.385], [1.283, 0.466, 18.166], [4.599, 7.558, 18.186], [6.465, 2.21, 20.073], [4.001, 9.779, 16.697], [3.584, 0.514, 21.727], [9.291, 9.822, 17.108], [6.2, 4.896, 11.8], [6.425, 0.187, 18.168], [3.628, 9.589, 19.572], [8.688, 8.67, 15.712], [4.147, 0.032, 15.12], [7.723, 1.819, 16.024], [8.488, 10.073, 14.501]]}, "structure_after_r2SCAN": {"cell_angstrom": [10.5, 10.5, 31.0], "elements": "O Si Si Si O O O Si O O O O O O O Si O O Si Si O O Si O O Si O O Si O Si O Si O Si O O O Si O O O O O Si Si O O O Si O O O O Si O O Si O O O O O Si O Si O Si Si Si O O O O Hf O O O Hf Hf O Hf O Hf Hf O O Hf O O O O Hf O O O O Hf Hf O O O Hf O O Hf O O O O Hf O Hf Hf O O Hf Hf Hf O O O O O O O O O Hf O O Hf Hf Hf Hf O O O O Hf O O O O O O Te O O O Mo Mo O O O O O Mo O Mo Mo O O O O O O O O O Te Mo O O", "tags": "000101011001010100111011011100010111100000010000100101010111101011000101121212111112222212121112122222221121222112121211212212111121221211222111111111111111111111111111111111", "positions_angstrom": [[7.743, 0.365, 5.799], [9.655, 6.299, 8.418], [7.18, 1.645, 6.674], [10.04, 7.589, 11.149], [1.966, 5.513, 6.001], [2.496, 4.192, 9.735], [10.245, 7.582, 7.633], [2.209, 9.084, 10.534], [1.591, 10.422, 11.169], [6.762, 8.245, 5.605], [7.498, 1.3, 8.252], [9.93, 1.326, 10.847], [8.402, 5.485, 7.767], [4.318, 9.078, 13.831], [0.429, 5.288, 8.339], [8.83, 1.672, 11.944], [3.124, 0.401, 7.026], [3.268, 7.054, 7.763], [9.907, 5.017, 18.385], [2.144, 3.956, 11.287], [4.711, 6.18, 9.997], [9.973, 4.476, 6.048], [4.745, 5.53, 11.52], [9.01, 8.792, 11.51], [5.882, 6.712, 7.592], [10.235, 5.289, 12.997], [7.824, 0.428, 12.393], [7.104, 9.981, 10.28], [1.796, 0.036, 7.895], [5.55, 1.588, 6.475], [4.544, 6.226, 8.35], [1.071, 7.948, 10.746], [3.195, 3.532, 8.442], [9.357, 6.727, 9.946], [7.376, 3.927, 12.455], [6.772, 5.612, 16.759], [8.697, 4.779, 12.812], [1.057, 1.199, 8.79], [6.973, 10.341, 8.801], [4.412, 6.795, 5.465], [4.245, 4.676, 7.968], [9.366, 8.758, 5.613], [4.045, 2.17, 8.551], [3.536, 4.506, 11.946], [7.913, 9.271, 6.194], [8.308, 4.665, 6.37], [7.144, 5.593, 5.566], [2.264, 9.379, 8.941], [2.731, 0.432, 14.783], [2.872, 6.86, 6.186], [5.365, 10.351, 8.443], [4.59, 6.77, 12.552], [7.734, 9.245, 7.842], [3.662, 8.804, 11.231], [6.051, 6.814, 5.98], [1.843, 2.367, 11.263], [7.751, 3.126, 6.344], [7.578, 9.482, 11.701], [9.264, 2.007, 13.48], [3.625, 1.864, 19.76], [0.192, 5.288, 14.516], [1.903, 3.441, 7.43], [10.142, 6.834, 12.544], [0.908, 4.65, 6.907], [0.821, 4.612, 11.954], [4.705, 8.369, 12.432], [0.64, 10.018, 6.924], [0.274, 8.526, 6.433], [4.538, 0.976, 7.593], [1.003, 1.244, 10.465], [1.712, 7.989, 5.795], [7.878, 2.836, 11.342], [10.615, 2.158, 16.806], [2.497, 5.374, 23.561], [10.184, 1.869, 21.243], [10.47, 1.879, 23.354], [1.38, 8.798, 19.882], [2.498, 8.875, 23.564], [5.016, 1.911, 21.27], [4.944, 5.426, 21.24], [4.455, 1.789, 16.1], [10.33, 5.429, 21.263], [1.042, 1.865, 19.697], [3.964, 8.873, 24.961], [6.628, 0.13, 23.859], [7.743, 1.882, 23.562], [5.216, 5.38, 23.377], [6.628, 7.128, 23.859], [1.13, 3.66, 21.658], [5.259, 0.127, 25.334], [0.728, 4.739, 19.34], [8.074, 3.63, 25.378], [10.383, 8.795, 21.258], [6.342, 3.74, 21.617], [9.227, 6.024, 19.488], [7.741, 8.88, 23.564], [6.389, 8.848, 19.932], [3.964, 1.873, 24.961], [9.22, 1.878, 24.942], [10.513, 7.129, 25.308], [8.072, 0.131, 25.377], [10.469, 5.378, 23.354], [3.962, 5.374, 24.959], [5.215, 8.879, 23.378], [1.102, 6.962, 21.63], [2.459, 0.141, 20.046], [2.816, 7.123, 25.377], [9.21, 1.277, 19.263], [2.816, 3.624, 25.377], [5.259, 7.125, 25.334], [1.384, 0.124, 23.842], [6.344, 7.082, 21.761], [2.885, 7.423, 19.292], [1.384, 3.623, 23.839], [3.575, 5.32, 19.481], [2.815, 0.123, 25.382], [7.432, 3.621, 19.734], [9.22, 5.377, 24.941], [2.453, 3.569, 19.922], [3.841, 3.69, 21.458], [10.514, 3.625, 25.31], [9.077, 7.099, 21.68], [10.511, 0.128, 25.31], [5.259, 3.627, 25.335], [3.862, 7.202, 21.181], [5.216, 1.88, 23.378], [9.054, 0.227, 21.58], [7.517, 7.698, 18.017], [4.941, 8.939, 21.313], [6.355, 0.122, 21.733], [2.498, 1.872, 23.563], [7.72, 7.264, 20.187], [1.383, 7.125, 23.839], [9.219, 8.878, 24.942], [7.657, 0.036, 20.085], [7.742, 5.379, 23.562], [9.047, 3.591, 21.043], [8.79, 3.879, 18.26], [8.074, 7.128, 25.376], [6.628, 3.629, 23.86], [10.469, 8.878, 23.354], [6.456, 8.652, 15.858], [1.114, 0.152, 21.663], [5.695, 3.695, 18.324], [1.908, 7.096, 17.609], [4.213, 4.902, 16.326], [1.198, 6.392, 15.924], [10.241, 5.735, 16.974], [6.442, 5.57, 19.667], [6.058, 0.595, 14.513], [10.6, 0.956, 17.962], [5.429, 5.346, 17.711], [8.95, 8.904, 19.845], [2.319, 3.269, 14.984], [6.898, 3.032, 13.754], [2.468, 3.273, 17.772], [0.368, 8.098, 15.433], [6.141, 8.723, 17.551], [6.31, 8.674, 12.255], [7.687, 1.439, 14.522], [3.39, 3.218, 16.275], [1.737, 0.273, 17.98], [4.845, 7.184, 18.096], [6.605, 1.826, 19.918], [4.198, 9.571, 16.681], [3.836, 0.149, 21.589], [9.707, 9.953, 17.236], [6.168, 4.8, 11.824], [6.759, -0.178, 17.977], [3.849, 9.205, 19.469], [9.09, 8.765, 15.899], [4.283, -0.074, 15.164], [7.913, 1.902, 16.101], [8.779, 10.139, 14.696]]}, "run_times": ["melt and quench of 2 cells with the learned potential PET-MAD, 64 runs (174 atoms): 2,649 to 7,517 s each on 4 vCPUs (AMD EPYC, Intel Xeon).", "r²SCAN relaxation, 128 runs (174 atoms): 119 to 996 s each on 16 vCPUs (AMD EPYC, Intel Xeon).", "HSE06 single point, 4 runs (174 atoms): 611 to 1,104 s each on 16 vCPUs (AMD EPYC, Intel Xeon)."]}